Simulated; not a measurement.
{"formula": "K3Nd3P4S16", "space_group": "C2/c", "property": "refractive index and optical absorption", "method": {"name": "r²SCAN+rVV10 by independent particles, moved to HSE06's gap, without excitons, local fields, phonons or spin–orbit coupling", "program": "our DFT code", "known_error": "We have no test with 4f electrons held in the core, and in our tests on 54 other crystals with direct gaps over 1.2 eV, it missed the refractive index measured below the gap by 3% on average."}, "notes": ["The 4f electrons of Nd are held in the core, so every transition from or to them is missing, and the real crystal can absorb light below these onsets.", "The onsets share the error of HSE06's gap. In our tests on six semiconductors with 4f electrons in the core, HSE06's gap was narrower than the measured one, mostly an edge of absorption, by 0.35 eV on average and by up to 0.6.", "Coordinates of k are in the reciprocal axes of the conventional cell.", "The remaining notes are on the crystal's structure and ground state.", "Nd is calculated as trivalent, with its 4f electrons held in the core, so their moment and levels are left out. Its PAW file is pslibrary's, regenerated with an added f projector that was set by agreement with VASP.", "The gap in r²SCAN+rVV10 is usually too narrow, but the 4f levels that are left out, above all Pr's and Tb's, can really lie inside a wide gap, and make the real one narrower still."], "structure": {"cell": {"a": 16.202, "b": 11.626, "c": 14.662, "beta": 90.22}, "sites": [["K", "4a", 0, 0, 0], ["K", "8f", 0.2104, 0.179, 0.3392], ["Nd", "4e", 0, 0.7498, 0.25], ["Nd", "8f", 0.13, 0.3815, 0.0134], ["P", "8f", 0.0831, 0.3141, 0.5221], ["P", "8f", 0.1849, 0.1454, 0.8589], ["S", "8f", 0.0105, 0.2611, 0.4159], ["S", "8f", 0.0204, 0.4335, 0.6029], ["S", "8f", 0.0927, 0.0473, 0.806], ["S", "8f", 0.1121, 0.1808, 0.6049], ["S", "8f", 0.1608, 0.3156, 0.8263], ["S", "8f", 0.1859, 0.3926, 0.4735], ["S", "8f", 0.1853, 0.1314, 0.9984], ["S", "8f", 0.2031, 0.3999, 0.1912]], "relaxed_in": "r²SCAN+rVV10", "starting_structure": "a measured one from the Crystallography Open Database"}, "values": {"refractive_index_at_long_wavelengths": 2.12, "electronic_permittivity": 4.5, "refractive_index_at_589_nm": 2.2, "refractive_index_at_589_nm_by_polarisation": {"at 25° from c": 2.17, "along b": 2.18, "at 25° from a": 2.25}, "birefringence_at_long_wavelengths": 0.062, "birefringence_at_589_nm": 0.075, "abbe_number": 19, "onset_of_direct_absorption_at_1_per_μm_eV": 3.54, "onset_above_band_gap_eV": 0.11, "onset_of_direct_absorption_at_10_per_μm_eV": 4.26, "direct_absorption_at_589_nm_per_μm": 0, "efficiency_of_an_ideal_solar_cell_0.5_μm_thick_by_direct_absorption_percent": 1.1}, "ground_state": {"method": "r²SCAN+rVV10", "program": "our DFT code", "energy_above_hull_meV_per_atom": 0, "magnetic_order_without_4f_moments": "none"}, "notes_on_the_results": {"notes": ["Every transition is moved up by 0.72 eV, which makes the least direct gap 3.45 eV, as in HSE06. The band gap in HSE06 is 3.43 eV, and without phonons nothing is absorbed between the two.", "The transition across r²SCAN+rVV10's least direct gap, at a point near k = (0.45, 0.04, 0.23), is weak: its Kane energy 2|p|²/m is 0.01 eV, as a mean over polarisations. The first transition at that point whose mean Kane energy is 1 eV or more lies 1.51 eV higher.", "Some polarisation reaches 1 per μm at 3.52 eV, and at 3.65 eV all of them do, a spread of 0.13 eV. The first polarisation lies at 27° from c and the last at 30° from c, 56° apart.", "Up to 10 eV, the mean ε₂, smoothed by 0.1 eV, has a peak of 6.8 at 7.9 eV."]}, "run_times": {"this_property": ["Our DFT code, HSE06 single point with band energies (52 atoms, 4 k-points, bands at 6 k-points): 15 min on 32 vCPUs (Intel Xeon).", "Our DFT code, r²SCAN+rVV10 single point with independent-particle optics (52 atoms, 16 k-points, 452 bands, k·p interpolation between the k-points): 1.8 min on 16 vCPUs (Intel Xeon).", "Our DFT code, r²SCAN+rVV10 single point with independent-particle optics (52 atoms, 16 k-points, 1 k-point for the optics, 136 empty bands): 2.2 min on 16 vCPUs (Intel Xeon).", "Together these used 8.9 vCPU-hours."]}}